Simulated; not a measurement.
{"formula": "La3Mg2Ga4", "space_group": "C2/m", "property": "relaxed structure and formation energy", "method": {"name": "r²SCAN", "program": "dft", "known_error": "On alloys and other crystals with few anions or none in our tests, it missed measured formation enthalpies by 0.05 eV per atom and volumes by 1.5% on average. Its competing phases and elements may have used any of our builds. Put on one zero, their energies agreed within 0.13 meV per atom in nine of ten, but about one magnetic run in fifty ended in another state."}, "notes": ["A learned potential took the relaxation's first steps, and DFT finished it. No distortion of lower symmetry was looked for, except any that an order of spins or orbitals brings, so the crystal may be unstable against one.", "The hull is built from a list of measured and predicted phases of these elements, in the same method. Most of those were relaxed by a learned potential and then loosely by DFT, which in a few left the potential's cell as it was.", "The states at the Fermi level are averaged over about 0.1 eV.", "A label such as La1 counts that element's sites, in the structure's order.", "The formation energy is relative to double hcp La, hcp Mg and α-Ga.", "Our list of phases has no other structure of this formula, so none was compared."], "values": {"formation_energy_eV_per_atom": -0.566, "energy_above_hull_meV_per_atom": 72, "cohesive_energy_eV_per_atom": 3.52, "band_gap_eV": 0.0, "states_at_fermi_level_per_eV_per_atom": 0.49, "unenhanced_sommerfeld_coefficient_mJ_per_K2_per_mol_of_atoms": 1.16, "density_g_per_cm3": 5.43, "volume_Å3_per_atom": 25.27, "magnetic_order": "none", "dimensions_of_bonding": 3, "is_polar": false, "nearest_neighbours_Å": {"Ga–Ga": 2.62, "Mg–Ga": 2.71, "La–Ga": 3.11}, "neighbours": {"La1": "8 Ga (4 at 3.32, 2 at 3.46 and 2 at 3.58 Å) and 4 Mg at 3.88 Å", "La2": "7 Ga (1 at 3.11, 2 at 3.25 and 4 at 3.32 Å), 4 Mg (2 at 3.30, 1 at 3.33 and 1 at 3.44 Å) and 1 La at 3.92 Å [1 more Ga at 3.80 Å]", "Mg": "4 Ga (2 at 2.71, 1 at 2.78 and 1 at 3.09 Å), 6 La (4 at 3.30 to 3.44 and 2 at 3.88 Å) and 2 Mg at 3.67 Å", "Ga1": "1 Ga at 2.62 Å, 3 Mg (2 at 2.71 and 1 at 3.09 Å) and 5 La (2 at 3.25, 2 at 3.32 and 1 at 3.58 Å)", "Ga2": "2 Ga at 2.69 Å, 1 Mg at 2.78 Å and 6 La (1 at 3.11, 4 at 3.32 and 1 at 3.46 Å)"}, "lowest_mixture_of_other_formulas": [{"formula": "LaMgGa", "space_group": "P-62m", "share_of_atoms": 0.667, "formation_energy_eV_per_atom": -0.548, "structure_is_from": "the Materials Project"}, {"formula": "LaGa2", "space_group": "P6/mmm", "share_of_atoms": 0.333, "formation_energy_eV_per_atom": -0.819, "structure_is_from": "the Materials Project"}], "energy_above_that_mixture_meV_per_atom": 72}, "structure": {"cell": {"a": 11.58, "b": 4.566, "c": 9.003, "beta": 107.16}, "sites": [["La", "2a", 0, 0, 0], ["La", "4i", 0.3677, 0, 0.3055], ["Mg", "4i", 0.3277, 0, 0.6575], ["Ga", "4i", 0.0747, 0, 0.4152], ["Ga", "4i", 0.2831, 0, 0.9445]], "relaxed_in": "r²SCAN", "before_relaxation": {"source": "a calculated one from the Alexandria database", "space_group": "C2/m", "cell": {"a": 11.515, "b": 4.613, "c": 9.051, "beta": 108.42}, "sites": [["La", "2a", 0, 0, 0], ["La", "4i", 0.3617, 0, 0.3091], ["Mg", "4i", 0.3356, 0, 0.6661], ["Ga", "4i", 0.0744, 0, 0.4143], ["Ga", "4i", 0.2863, 0, 0.9478]]}}, "notes_on_the_results": {"notes": ["No lower state came from starting with parallel spins."]}, "run_times": {"relaxation_and_ground_state": ["The learned potential PET-MAD, first guess at the structure, which DFT may not use (9 atoms): 14 s on 4 vCPUs (AMD EPYC).", "r²SCAN single point, 2 runs (9 atoms): 12 s (162 k-points, light settings) and 29 s (50 k-points, spin-polarised) on 4 vCPUs (AMD EPYC).", "r²SCAN single point, 3 runs (9 atoms): from 9 s (480 k-points) to 11 s (162 k-points, spin-polarised, light settings) on 16 vCPUs (AMD EPYC), summing to 29 s.", "r²SCAN relaxation (9 atoms, 192 k-points, 7 steps): 16 s on 16 vCPUs (AMD EPYC).", "r²SCAN single point with band energies (9 atoms, 240 k-points, bands at 282 k-points): 18 s on 16 vCPUs (AMD EPYC).", "Together these used 20 vCPU-minutes."]}}